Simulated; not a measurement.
{"formula": "Sc3GaO", "space_group": "Cmcm", "property": "relaxed structure and formation energy", "method": {"name": "r²SCAN", "program": "dft", "known_error": "On compounds other than oxides and halides in our tests, it missed measured formation enthalpies by 0.06 eV per atom and volumes by 1.6% on average. Its competing phases and elements may have used one too. Put on one zero, their energies agreed within 0.13 meV per atom in nine of ten, but about one magnetic run in fifty ended in another state."}, "notes": ["A learned potential took the relaxation's first steps, and DFT finished it. No distortion of lower symmetry was looked for, except any that an order of spins or orbitals brings, so the crystal may be unstable against one.", "The hull is built from a list of measured and predicted phases of these elements, in the same method. Most of those were relaxed by a learned potential and then loosely by DFT, which in a few left the potential's cell as it was.", "In our tests the cohesive energies of 22 transition metals missed by 0.4 eV per atom on average, and a compound carries its elements' errors in proportion.", "The states at the Fermi level are averaged over about 0.1 eV.", "A label such as Sc1 counts that element's sites, in the structure's order.", "The formation energy is relative to hcp Sc (ferromagnetic in r²SCAN, unlike the real metal; the moments lower it by about 40 meV per atom), α-Ga and O₂ molecules."], "structure": {"cell": {"a": 3.355, "b": 11.376, "c": 8.724}, "sites": [["Sc", "4c", 0, 0.0457, 0.25], ["Sc", "8f", 0, 0.3732, 0.0462], ["Ga", "4c", 0, 0.7455, 0.25], ["O", "4a", 0, 0, 0]], "relaxed_in": "r²SCAN", "before_relaxation": {"source": "a calculated one from the Alexandria database", "space_group": "Cmcm", "cell": {"a": 3.36, "b": 11.413, "c": 8.813}, "sites": [["Sc", "4c", 0, 0.0443, 0.25], ["Sc", "8f", 0, 0.3725, 0.0444], ["Ga", "4c", 0, 0.7458, 0.25], ["O", "4a", 0, 0, 0]]}}, "values": {"formation_energy_eV_per_atom": -1.647, "energy_above_hull_meV_per_atom": 0, "cohesive_energy_eV_per_atom": 5.2, "band_gap_eV": 0.0, "states_at_fermi_level_per_eV_per_atom": 0.63, "unenhanced_sommerfeld_coefficient_mJ_per_K2_per_mol_of_atoms": 1.5, "density_g_per_cm3": 4.4, "volume_Å3_per_atom": 16.65, "magnetic_order": "none", "dimensions_of_bonding": 3, "is_polar": false, "nearest_neighbours_Å": {"Sc–O": 2.24, "Sc–Ga": 2.83}, "neighbours": {"Sc1": "2 O at 2.24 Å (153° apart), 3 Ga (2 at 2.83 and 1 at 3.41 Å) and 10 Sc (4 at 3.13, 4 at 3.22 and 2 at 3.36 Å)", "Sc2": "2 O at 2.25 Å (96° apart), 3 Ga (2 at 2.84 and 1 at 2.92 Å) and 10 Sc at 3.00 to 3.56 Å", "Ga": "9 Sc (8 at 2.83 to 2.92 and 1 at 3.41 Å) and 2 Ga at 3.36 Å", "O": "6 Sc (2 at 2.24 and 4 at 2.25 Å) [OSc₆ octahedron, angles 84 to 96°]"}, "lowest_mixture_of_other_formulas": [{"formula": "Sc2Ga", "space_group": "P6_3/mmc", "share_of_atoms": 0.6, "formation_energy_eV_per_atom": -0.543, "structure_is_by_analogy": true}, {"formula": "Sc2O3", "space_group": "Ia-3", "share_of_atoms": 0.333, "formation_energy_eV_per_atom": -3.857, "structure_is_from": "the Materials Project"}, {"formula": "Sc", "share_of_atoms": 0.067}], "energy_above_that_mixture_meV_per_atom": -35}, "notes_on_the_results": {"notes": ["Another structure of this formula, one from OQMD in space group Pm-3m, lies 8 meV per atom above the crystal.", "No lower state came from starting with parallel or opposed spins. The relaxation ended with a net 0.16 μB in its cell of 10 atoms, which counts as only a trace, so the final run had no spin."]}, "run_times": {"relaxation_and_ground_state": ["The learned potential PET-MAD, first guess at the structure, which DFT may not use (10 atoms): 17 s on 4 vCPUs (AMD EPYC).", "r²SCAN single point, 9 runs (10 atoms): from 9 s (180 k-points, light settings) to 39 s (180 k-points, spin-polarised, light settings) on 4 vCPUs (AMD EPYC), summing to 3.2 min.", "r²SCAN single point, 3 runs (spin-polarised, light settings): from 9 s (10 atoms, 180 k-points) to 25 s (20 atoms, 96 k-points) on 16 vCPUs (AMD EPYC), summing to 54 s.", "r²SCAN relaxation, 3 runs (10 atoms): from 15 s (600 k-points, 4 steps) to 30 s (288 k-points, spin-polarised, 5 steps) on 16 vCPUs (AMD EPYC), summing to 69 s.", "r²SCAN single point with band energies (10 atoms, 288 k-points, bands at 238 k-points): 12 s on 16 vCPUs (AMD EPYC).", "Together these used 50 vCPU-minutes."]}}